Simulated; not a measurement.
{"formula": "Ca2PdSb2", "space_group": "C2/m", "property": "relaxed structure and formation energy", "method": {"name": "r²SCAN+rVV10", "program": "dft"}, "notes": ["A learned potential took the relaxation's first steps, and DFT finished it. No distortion of lower symmetry was looked for, except any that an order of spins or orbitals brings, so the crystal may be unstable against one.", "The values with spin–orbit coupling rest on a further run, with no atom moved. All the others leave it out.", "The hull is built from a list of measured and predicted phases of these elements, in the same method. Most of those were relaxed by a learned potential and then loosely by DFT, which in a few left the potential's cell as it was.", "In our tests the cohesive energies of 22 transition metals missed by 0.4 eV per atom on average, and a compound carries its elements' errors in proportion.", "The states at the Fermi level are averaged over about 0.1 eV.", "A label such as Ca1 counts that element's sites, in the structure's order.", "The formation energy is relative to fcc Ca, fcc Pd (ferromagnetic in r²SCAN+rVV10, unlike the real metal; the moments lower that metal by about 10 meV per Pd atom) and rhombohedral Sb.", "Our list of phases has no other structure of this formula, so none was compared."], "structure": {"cell": {"a": 11.148, "b": 4.583, "c": 11.316, "beta": 118.38}, "sites": [["Ca", "4i", 0.0056, 0, 0.3366], ["Ca", "4i", 0.1756, 0, 0.1125], ["Pd", "4i", 0.2849, 0, 0.6483], ["Sb", "4i", 0.3489, 0, 0.4342], ["Sb", "4i", 0.4695, 0, 0.1287]], "relaxed_in": "r²SCAN+rVV10", "before_relaxation": {"source": "a calculated one from the Alexandria database", "space_group": "C2/m", "cell": {"a": 11.267, "b": 4.617, "c": 11.375, "beta": 117.86}, "sites": [["Ca", "4i", 0.0067, 0, 0.3373], ["Ca", "4i", 0.1765, 0, 0.1136], ["Pd", "4i", 0.287, 0, 0.653], ["Sb", "4i", 0.3467, 0, 0.4345], ["Sb", "4i", 0.4689, 0, 0.1268]]}}, "values": {"formation_energy_eV_per_atom": -0.99, "energy_above_hull_meV_per_atom": 54, "cohesive_energy_eV_per_atom": 3.88, "band_gap_eV": 0.0, "states_at_fermi_level_per_eV_per_atom": 0.5, "unenhanced_sommerfeld_coefficient_mJ_per_K2_per_mol_of_atoms": 1.18, "density_g_per_cm3": 5.62, "volume_Å3_per_atom": 25.44, "magnetic_order": "none", "formation_energy_with_spin_orbit_eV_per_atom": -0.988, "band_gap_with_spin_orbit_eV": 0.0, "states_at_fermi_level_with_spin_orbit_per_eV_per_atom": 0.5, "dimensions_of_bonding": 3, "is_polar": false, "nearest_neighbours_Å": {"Pd–Sb": 2.65, "Ca–Sb": 3.17}, "neighbours": {"Ca1": "7 Sb at 3.17 to 3.44 Å, 4 Pd (2 at 3.22, 1 at 3.32 and 1 at 3.42 Å) and 2 Ca at 3.76 and 3.82 Å", "Ca2": "6 Sb at 3.19 to 3.33 Å, 2 Pd at 3.41 Å and 1 Ca at 3.51 Å", "Pd": "4 Sb (2 at 2.65, 1 at 2.70 and 1 at 2.83 Å) and 6 Ca at 3.22 to 3.42 Å", "Sb1": "3 Pd (2 at 2.65 and 1 at 2.83 Å), 1 Sb at 2.97 Å and 6 Ca at 3.21 to 3.44 Å", "Sb2": "1 Pd at 2.70 Å, 7 Ca at 3.17 to 3.33 Å and 1 Sb at 3.29 Å"}, "shortest_distances_of_other_pairs_Å": {"Pd–Pd": 3.83}, "lowest_mixture_of_other_formulas": [{"formula": "CaPdSb", "space_group": "Pnma", "share_of_atoms": 0.6, "formation_energy_eV_per_atom": -1.013, "structure_is_from": "the Materials Project"}, {"formula": "CaSb", "space_group": "P-62m", "share_of_atoms": 0.4, "formation_energy_eV_per_atom": -1.09, "structure_is_by_analogy": true}], "energy_above_that_mixture_meV_per_atom": 54}, "notes_on_the_results": {"notes": ["No lower state came from starting with parallel or opposed spins."], "on_the_method": {"known_error": "On compounds with a large volume per atom in our tests, it missed measured formation enthalpies by 0.06 eV per atom and volumes by 1.7% on average. Its competing phases and elements may have used any of our builds. Put on one zero, their energies agreed within 0.13 meV per atom in nine of ten, but about one magnetic run in fifty ended in another state."}}, "run_times": {"relaxation_and_ground_state": ["The learned potential PET-MAD, first guess at the structure, which DFT may not use (10 atoms): 10 s on 4 vCPUs (Intel Xeon).", "r²SCAN+rVV10 single point, 2 runs (10 atoms): 15 s (128 k-points, light settings) and 25 s (40 k-points, spin-polarised) on 4 vCPUs (AMD EPYC).", "r²SCAN+rVV10 single point, 10 runs: from 8 s (10 atoms, 162 k-points, light settings) to 31 s (20 atoms, 64 k-points, spin-polarised, light settings) on 16 vCPUs (AMD EPYC), summing to 3.0 min.", "r²SCAN+rVV10 relaxation (10 atoms, 192 k-points, 7 steps): 20 s on 16 vCPUs (AMD EPYC).", "r²SCAN+rVV10 single point with band energies (10 atoms, 200 k-points, bands at 278 k-points): 26 s on 16 vCPUs (AMD EPYC).", "r²SCAN+rVV10 single point with density of states (10 atoms, 100 k-points, 800-point k-mesh for the density of states): 18 s on 16 vCPUs (AMD EPYC).", "r²SCAN+rVV10+SOC single point with density of states (10 atoms, 100 k-points, 800-point k-mesh for the density of states): 66 s on 16 vCPUs (AMD EPYC).", "Together these used 86 vCPU-minutes."]}}